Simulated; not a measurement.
{"formula": "Rh3Ir", "space_group": "P4/mmm", "property": "orbital make-up of the electronic states", "method": {"name": "r²SCAN, with Löwdin's projections of the states", "program": "our DFT code", "known_error": "In our tests on 61 crystals, our DFT code and VASP agreed within 0.05 eV on a centre and 1 point on a share nine times in ten, but another choice of orbitals often changes a share by 10 to 60% of itself, and typically moves a centre by 0.1 eV, or by 0.3 for an early metal's d and 0.7 for a metal's p."}, "notes": ["Our DFT code projects the states on free atoms' orbitals, made orthogonal by Löwdin's method, and our own script averages over energy, so counts and shares are approximate.", "A shell's centre is the mean energy of the middle 80% of its filled states, over all its element's atoms, and its marks are the means around their 10% and 90% points. Its count includes its share of the bonds, so a formally empty shell has one too.", "Energies are from the Fermi level, and states are counted down to −12 eV. A shell may have gaps between its marks, so its centre is a mean and needn't be a level. Weight in a distant band can pull a mark far out, and the centre too.", "Densities of states are of both spins, and are converged to about 5%, except beside narrow peaks and in dips. Those at the Fermi level are averaged over about 0.1 eV, so beside a steep edge they take in its tail.", "The rest of the states lies in shells that aren't named, such as most elements' outer s, or in no orbital, as between the atoms. Most metals' empty p shells aren't projected on, so their neighbours' counts and shares take in part of that weight.", "These states are calculated without spin–orbit coupling, which would split Ir 5d."], "values": {"filled_shells": {"Rh 4d": {"electrons_per_atom": 8.1, "centre_eV": -3.17, "lower_mark_eV": -5.7, "upper_mark_eV": -0.7}, "Ir 5d": {"electrons_per_atom": 7.8, "centre_eV": -3.82, "lower_mark_eV": -6.4, "upper_mark_eV": -0.9}}, "states_at_the_fermi_level_per_eV_per_atom": 1.14, "mean_states_per_eV_per_atom_in_ranges_from_the_fermi_level": {"−1.5 to 0 eV": 1.18, "−0.3 to 0 eV": 1.13, "0 to 0.3 eV": 1.15, "0 to 1.5 eV": 1.07}, "shares_at_the_fermi_level_percent": {"Rh 4d": 76, "Ir 5d": 19, "the rest": 5}, "states_at_the_fermi_level_per_eV_per_atom_of_its_element": {"Rh 4d": 1.16, "Ir 5d": 0.87}}, "structure": {"cell": {"a": 2.695, "c": 7.623}, "sites": [["Rh", "1a", 0, 0, 0], ["Rh", "2h", 0.5, 0.5, 0.2512], ["Ir", "1b", 0, 0, 0.5]], "relaxed_in": "r²SCAN", "starting_structure": "a calculated one from the Alexandria database"}, "ground_state": {"method": "r²SCAN", "program": "our DFT code", "energy_above_hull_meV_per_atom": 9, "magnetic_order": "none"}, "notes_on_the_results": {"notes": ["Within 1.5 eV of the Fermi level the density of states, per eV and atom and averaged over about 0.1 eV, is highest (1.81) at +0.55 eV. Within 1.5 eV of the Fermi level it is lowest (0.27) at the upper end of that range.", "The remaining notes are on the crystal's structure and ground state.", "Another structure of this formula, one from the Materials Project in space group I4/mmm, lies 5 meV per atom below the crystal."]}, "run_times": {"this_property": ["Our DFT code, r²SCAN single point with density of states (4 atoms, 845 k-points, 5,184-point k-mesh for the density of states): 28 s on 4 vCPUs (Intel Xeon)."]}}